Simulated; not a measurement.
{"formula": "RbKUCl6", "space_group": "P-31c", "property": "Bader charges", "method": {"name": "r²SCAN+U (U = 1 eV on uranium), with Bader's analysis of the density", "program": "our DFT code", "known_error": "In our tests on over 100 crystals, our DFT code's and VASP's mean charges of an element differed by 0.01 e in the median, and by about 0.3 e at most, in perchlorates, where our DFT code's match a calculation with all the electrons."}, "notes": ["A Bader charge is not an oxidation state: in a salt it's usually smaller, and in an alloy it also counts how the atoms share the space.", "Our own script averages the atoms' charges, and gives any maximum of the density on a bond between two like atoms of a non-metal or metalloid to those atoms.", "The values leave out spin–orbit coupling.", "The remaining notes are on the crystal's structure and ground state.", "The ground state's moments on uranium are the spins alone, without the orbital moments that spin–orbit coupling brings. The real moments on uranium, and their order, may be quite different, or they may vanish.", "In our tests on UO₂, CeO₂ and CeF₃, the gap in r²SCAN+U was about 1 to 3 eV too narrow (against the measured gaps in Chen and Kaltsoyannis, J. Phys. Chem. C 126, 11426, 2022; Lukens et al., Chemical Science, 2023; and Itoh et al., Journal of Luminescence, 2009).", "With spin–orbit coupling a gap in r²SCAN+U is usually too narrow, so it needn't be nearer the real one than the gap without.", "r²SCAN+U can choose the wrong magnetic order, or give one to a crystal that really has none."], "caution": "The crystal's structure or ground state is in some doubt; see the notes after the results.", "structure": {"cell": {"a": 7.698, "c": 12.971}, "sites": [["Rb", "2b", 0, 0, 0], ["K", "2c", "1/3", "2/3", 0.25], ["U", "2d", "2/3", "1/3", 0.25], ["Cl", "12i", 0.0486, 0.3904, 0.6329]], "relaxed_in": "r²SCAN+U (U = 1 eV on uranium)", "starting_structure": "a calculated one from the Alexandria database"}, "values": {"mean_charges_e": {"Rb": 0.9, "K": 0.88, "U": 2.45, "Cl": -0.7}, "mean_basin_volumes_Å3": {"Rb": 29.8, "K": 22.0, "U": 19.1, "Cl": 37.4}}, "ground_state": {"method": "r²SCAN+U", "program": "our DFT code", "energy_above_hull_meV_per_atom": 16, "magnetic_order": "ferromagnetic", "kind_of_order_is_decided_in_this_method": false}, "notes_on_the_results": {"notes": ["The basins leave out 11% of the cell, where the density is under 0.001 electrons per bohr³.", "The remaining notes are on the crystal's structure and ground state.", "The magnetic order is undecided, since the lowest states are too close to rank with confidence. The spins lie 7.7 Å or more apart and hardly couple, so they would be paramagnetic at all but the lowest temperatures."]}, "run_times": {"this_property": ["Our DFT code, r²SCAN+U single point with Bader charges (18 atoms, 75 k-points, spin-polarised): 15 s on 16 vCPUs (AMD EPYC)."]}}